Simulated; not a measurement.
{"formula": "SrF2", "space_group": "Fm-3m", "property": "the electronic permittivity and Born charges in a chosen functional, on the same structure", "method": {"name": "the electrons' response, starting from the crystal as relaxed in r²SCAN", "program": "our DFT code", "settings": {"functional": "r2scan"}, "run_in": "r²SCAN", "as_run": ["Our DFT code calculated the response to a field by perturbation theory in r²SCAN, on the structure from r²SCAN."], "by_quantity": ["birefringence: r²SCAN, on the structure from r²SCAN, of the electrons alone, at long wavelengths; in size", "electronic permittivity: r²SCAN, on the structure from r²SCAN", "refractive index: r²SCAN, on the structure from r²SCAN, of the electrons alone, at long wavelengths"], "in_general": "Perturbation theory in the chosen functional, with no U, gives the electrons' response to a uniform field, with local fields and exchange and correlation. The structure and magnetic order stay the ground state's, so a difference between functionals is the electrons' alone. Against about 20 crystals' measurements, the mean permittivity in PBEsol was typically 10% high, in r²SCAN 4% high and in HSE06 2% off, more at narrow gaps. Our DFT code, or in a repeat VASP, gives the permittivity and the Born charges, and our own scripts impose the crystal's symmetry and the charges' sum rule, and take square roots for the indices."}, "notes": ["Our DFT code calculated the response to a field by perturbation theory in r²SCAN, on the structure from r²SCAN."], "values": {"electronic_permittivity_in_r²SCAN": 2.16, "refractive_index_in_r²SCAN": 1.469, "birefringence_in_r²SCAN": 0}, "structure": {"cell": {"a": 5.791}, "sites": [["Sr", "4a", 0, 0, 0], ["F", "8c", 0.25, 0.25, 0.25]], "relaxed_in": "r²SCAN", "starting_structure": "a measured one from the Crystallography Open Database"}, "notes_on_the_results": {"notes": ["Electronic permittivity ε∞, with the ions held: 2.16. Well below the gap and above the vibrations, the mean gives a refractive index of 1.469.", "Born charges in e, as means over directions: Sr +2.39, F −1.20."]}, "run_times": {"this_calculation": ["Our DFT code, r²SCAN single point (3 atoms, 6×6×6 k-mesh): 1 s on 4 vCPUs (Intel Xeon).", "Our DFT code, r²SCAN DFPT permittivity and Born charges with their ground state (3 atoms, 6×6×6 k-mesh): 5 s on 4 vCPUs (Intel Xeon).", "Together these used 24 vCPU-seconds."]}}